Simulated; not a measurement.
{"fragment": "AlH3(N(CH3)3)", "formula": "AlC3H12N", "covered_by": "Al*, 14 in the cell, or 13.8 a nm²", "face": "Ru(0001)", "about": "Part of a network of reactions for the thermal atomic layer deposition of Ru on itself. The slab was cut from the crystal at rev-vdW-DF2's lattice (a = 2.711, c = 4.276 Å), and is 6.4 Å thick, with its lowest 50% of atoms held. In rev-vdW-DF2's tests of this slab with Cl, CO and an adatom, a finer k-mesh than the energies' moved an energy of adsorption by up to 0.01 eV (0.5%), a wider cell (where the site was the same) by 0.01 eV (0.6%), and more held layers by 0.07 eV (3.3%), where the percentages are of those energies' mean size.", "method": "Plane-wave PAW DFT in our DFT code. rev-vdW-DF2 made the structures and vibrations, from starts that learned potentials proposed, and r²SCAN+rVV10, optB88-vdW and RPBE are single points on those structures. optB88-vdW is close kin to rev-vdW-DF2, so their agreement shows little. RPBE has no dispersion, so it binds large fragments too weakly, to the slab and to each other. A star marks what is adsorbed. Energies are electronic, with no zero-point energy unless they say so. PET-MAD ran with D3 dispersion. The slab is Ru64, with its lowest 32 atoms held, in a cell of 1.02 nm² by 27.5 Å, with a dipole correction. Its k-mesh is 2×2 shifted for structures and 3×3 shifted for energies, which are extrapolated from a Gaussian smearing of 0.2 eV. Each energy had a search for lower electronic states. rev-vdW-DF2's also tested for a magnet, and the other methods have spin only where it found one. In a bond or a structure the slab's atoms are marked (s) and the layer's (l), and z is from the slab's highest atom under the layer alone. Atoms count as bonded within 1.22 times the sum of their covalent radii plus 0.1 Å, and hollows of different stacking aren't told apart. Wavenumbers are with the slab held still, so by the reduced mass the stretch of a bond to one of its atoms is too low, by up to about half where that atom is much the lighter. The layer is held still too, so the stretch of a heavy atom's bond to one of its light atoms can be several times too low. The layer serves as the surface. Its atoms stay near their places in the lowest arrangement found in which all touch the slab, and none of the slab's moves by over about 1.8 Å. Each energy is taken against that layer alone. Whatever the equation names is added to the whole layer. Whether such a layer would form, or last at a process's temperature, isn't tested here.", "the_layer_alone_in_rev-vdW-DF2": {"copies_by_their_bonds": {"Al to 3 Ru": 14}, "contacts_of_bonding_length_between_copies": {"Al–Al": 36}}, "known_errors": ["Against 9 binding energies of H, O and small molecules on Ru, Rh and Ir, derived from measurements, the mean absolute error was 0.33 eV (29% of the mean size) in rev-vdW-DF2, 0.49 (43%) in r²SCAN+rVV10, 0.33 (29%) in optB88-vdW and 0.29 (25%) in RPBE. In rev-vdW-DF2, all of them were too strong. RPBE's error is mostly that of NH₃ and two alkanes, which it binds too weakly or not at all. In rev-vdW-DF2, 7 differences between them of over 0.2 eV (0.61 on average) were 25% off, and 100% had the right sign. So rev-vdW-DF2 missed our pass mark (0.2 eV and 25%, with differences under 50% off and 85% right in sign). Trends between faces are barely tested. No measured case had a halogen, a precursor or a large ligand, or was on Mo or a compound.", "In all 26 whole reactions that were checked against tabulated enthalpies (of metal halides, carbonyls and RuO₄), all four methods put the way from the gaseous precursor to the film too far uphill, by a mean 1.6 to 1.9 eV a molecule (47% to 57% of the mean size). Their spread doesn't show this error, and how it's shared among the steps is unknown.", "That check is of clean faces. Among spectators only two values were checked, water's binding among O on Ru and CO's barrier to burning among O on Rh (with 0.44 of a layer, against the measured 0.5), and the mean absolute error was 0.18 eV (20% of the mean size) in rev-vdW-DF2, 0.33 (37%) in r²SCAN+rVV10, 0.18 (21%) in optB88-vdW and 0.27 (30%) in RPBE. These are too few for a pass.", "A lower arrangement may exist. A fragment that is no step's reactant has seldom had such a start.", "Of 161 random states and tops on covered faces, a search twice as long from another seed found one lower by over 0.1 eV for 29 (18%), by 1.12 eV at most, and only a higher one for 25. It found one for 1 of the 2 that had none.", "In 14 random cases with no spin in the narrower cells, VASP's r²SCAN+rVV10 gave the saddles' heights over their two ends within 0.008 eV of this program's on average (1.0% of their mean size), and 0.04 eV at worst."], "search": "The learned potential PET-MAD relaxed 112 starts, and then 96 changes to the lowest. The starts brought the free molecule down onto the layer, and as that could bond its centre to the surface, 72 more were docked. Another learned potential relaxed the lowest again, with more starts. DFT relaxed 5 of the proposed structures.", "reaction": "AlH3(N(CH3)3)(g) → AlH3(N(CH3)3)*", "its_energy_eV": {"covered": {"rev-vdW-DF2": -0.95, "r²SCAN+rVV10": -1.25, "optB88-vdW": -0.89, "RPBE": -0.1, "range": "1.15 eV, 144% of their mean size (0.36 eV without RPBE)", "signs": "agree"}, "clean": {"rev-vdW-DF2": -4.16, "r²SCAN+rVV10": -4.76, "optB88-vdW": -3.97, "RPBE": -3.03}}, "rise_from_the_clean_face_eV": {"rev-vdW-DF2": 3.21, "r²SCAN+rVV10": 3.52, "optB88-vdW": 3.07, "RPBE": 2.93, "range": "0.59 eV, 19% of their mean size (0.45 eV without RPBE)", "signs": "agree"}, "in_rev-vdW-DF2": {"bonded": "Al to 4 Al; H to 1 Al (×3)", "bonded_on_the_clean_face": "Al to 3 Ru; H to 1 Ru (×3)", "bonds_to_the_slab_Å": {"Al1–Al(l)": [2.58, 2.81, 2.83, 3.0], "H15–Al(l)": [1.68], "H16–Al(l)": [1.75], "H17–Al(l)": [1.8]}, "own_bonds_Å": {"Al1–N6": 2.07, "C2–N6": 1.49, "N6–C7": 1.48, "N6–C11": 1.49, "Al1–H15": 1.98, "Al1–H16": 1.75, "Al1–H17": 1.78}, "bader_charge_e": -1.22, "bader_charges_e": {"Al1": 1.29, "C2": 0.28, "N6": -1.13, "C7": 0.29, "C11": 0.28}, "work_function_eV": {"the_layer_alone": 4.55, "with_it": 2.73}, "wavenumbers_cm-1": "37 54 58 104 140 163 238 245 256 292 292 318 407 413 428 493 574 623 796 840 977 985 1034 1050 1080 1082 1127 1139 1213 1227 1228 1335 1389 1392 1422 1430 1432 1433 1448 1453 1462 1504 2921 2923 2928 3003 3006 3010 3038 3039 3042", "structure_Å": "Al1 0.00 0.00 3.60; C2 1.46 -0.57 6.03; H3 1.99 0.38 5.85; H4 1.93 -1.35 5.42; H5 1.52 -0.83 7.09; N6 0.04 -0.42 5.62; C7 -0.61 0.67 6.38; H8 -0.58 0.45 7.46; H9 -0.08 1.61 6.18; H10 -1.65 0.78 6.06; C11 -0.67 -1.70 5.87; H12 -1.73 -1.60 5.58; H13 -0.22 -2.50 5.26; H14 -0.60 -1.97 6.94; H15 -1.93 -0.46 3.62; H16 -0.88 1.51 3.68; H17 1.42 1.08 3.63; Al(l) 1.66 1.99 2.09; Al(l) -2.27 -0.52 1.98; Al(l) -1.10 2.07 2.04; Al(l) 0.43 -1.96 1.97"}, "doubts": ["Some of these results are doubtful; see the notes after them."], "notes_on_the_results": {"doubts": ["In rev-vdW-DF2 3 of 5 starts of AlH3(N(CH3)3)* didn't stay as they were. The lowest of those became AlH3* + N(CH3)3*, 0.13 eV below the given state, which may be short-lived.", "On PET-MAD 41 of 112 starts of AlH3(N(CH3)3)* on the clean face broke up, so it may split as it lands. Its state is only the lowest that stayed whole."]}, "run_times": ["a search for a fragment's layers with the learned potential PET-MAD (84 atoms): 786 s on 16 vCPUs (AMD EPYC).", "anneals by molecular dynamics, and relaxations with a learned potential, and not DFT (78 atoms): 122 s on one shared H100.", "relaxations with a learned potential, and not DFT, 2 runs (78 to 95 atoms): 1 to 32 s each on one shared H100.", "rev-vdW-DF2 relaxation of a slab in our DFT code, 8 runs (78 to 95 atoms): 26 to 325 s each on 16 vCPUs (AMD EPYC, Intel Xeon).", "rev-vdW-DF2 single point on a slab in our DFT code, with a search for lower electronic states, 4 runs (78 to 95 atoms): 27 to 558 s each on 16 vCPUs (AMD EPYC, Intel Xeon).", "a search for a fragment's poses with the learned potential PET-MAD (95 atoms): 1,159 s on 16 vCPUs (AMD EPYC).", "r²SCAN+rVV10 single point on a slab in our DFT code, with a search for lower electronic states, 2 runs (78 to 95 atoms): 212 to 230 s each on 16 vCPUs (AMD EPYC, Intel Xeon).", "optB88-vdW single point on a slab in our DFT code, with a search for lower electronic states, 2 runs (78 to 95 atoms): 43 to 98 s each on 16 vCPUs (AMD EPYC).", "RPBE single point on a slab in our DFT code, with a search for lower electronic states, 2 runs (78 to 95 atoms): 42 to 66 s each on 16 vCPUs (AMD EPYC, Intel Xeon).", "rev-vdW-DF2 force constants of an adsorbate by finite differences in our DFT code, 3 runs (95 atoms): 623 to 1,088 s each on 16 vCPUs (AMD EPYC, Intel Xeon)."]}